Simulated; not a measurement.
{"formula": "La2Zn", "space_group": "Cmcm", "property": "orbital make-up of the electronic states", "method": {"name": "r²SCAN, with Löwdin's projections of the states", "program": "our DFT code", "known_error": "In our tests on 61 crystals, our DFT code and VASP agreed within 0.05 eV on a centre and 1 point on a share nine times in ten, but another choice of orbitals often changes a share by 10 to 60% of itself, and typically moves a centre by 0.1 eV, or by 0.3 for an early metal's d and 0.7 for a metal's p."}, "notes": ["Our DFT code projects the states on free atoms' orbitals, made orthogonal by Löwdin's method, and our own script averages over energy, so counts and shares are approximate.", "A shell's centre is the mean energy of the middle 80% of its filled states, over all its element's atoms, and its marks are the means around their 10% and 90% points. Its count includes its share of the bonds, so a formally empty shell has one too.", "In our tests against measurement (in arXiv:1505.05245 and arXiv:2007.11150), r²SCAN put the d states of Zn and Cd 1.6 to 3.2 eV too high.", "Energies are from the Fermi level, and states are counted down to −12 eV, or −17 for La 5d and Zn 3d. A shell may have gaps between its marks, so its centre is a mean and needn't be a level. Weight in a distant band can pull a mark far out, and the centre too.", "Densities of states are of both spins, and are converged to about 5%, except beside narrow peaks and in dips. Those at the Fermi level are averaged over about 0.1 eV, so beside a steep edge they take in its tail.", "The rest of the states lies in shells that aren't named, such as most elements' outer s, or in no orbital, as between the atoms. Most metals' empty p shells aren't projected on, so their neighbours' counts and shares take in part of that weight.", "The d shell of La is wide enough to take in part of the neighbours' states, so its weight in the filled states and at the Fermi level can be too high.", "The f shell of La is empty in the free atom, so its count is mixed in from other states, and its weight in the filled states and at the Fermi level depends much on the projection."], "structure": {"cell": {"a": 3.84, "b": 17.402, "c": 5.434}, "sites": [["La", "4c", 0, 0.0738, 0.25], ["La", "4c", 0, 0.7797, 0.25], ["Zn", "4c", 0, 0.4256, 0.25]], "relaxed_in": "r²SCAN", "starting_structure": "a calculated one from the Alexandria database"}, "values": {"filled_shells": {"La 5d": {"electrons_per_atom": 2.5, "centre_eV": -1.07, "lower_mark_eV": -3.4, "upper_mark_eV": -0.2}, "La 4f": {"electrons_per_atom": 0.1, "centre_eV": -0.66, "lower_mark_eV": -2.6, "upper_mark_eV": -0.1}, "Zn 3d": {"electrons_per_atom": 9.9, "centre_eV": -7.05, "lower_mark_eV": -7.1, "upper_mark_eV": -7.0}}, "states_at_the_fermi_level_per_eV_per_atom": 1.04, "mean_states_per_eV_per_atom_in_ranges_from_the_fermi_level": {"−1.5 to 0 eV": 1.1, "−0.3 to 0 eV": 1.3, "0 to 0.3 eV": 0.78, "0 to 1.5 eV": 1.26}, "shares_at_the_fermi_level_percent": {"La 5d": 75, "La 4f": 7, "Zn 3d": 1, "the rest": 17}, "states_at_the_fermi_level_per_eV_per_atom_of_its_element": {"La 5d": 1.17, "La 4f": 0.11, "Zn 3d": 0.017}}, "ground_state": {"method": "r²SCAN", "program": "our DFT code", "energy_above_hull_meV_per_atom": 24, "magnetic_order": "none"}, "notes_on_the_results": {"notes": ["Within 1.5 eV of the Fermi level the density of states, per eV and atom and averaged over about 0.1 eV, is highest (2.28) at the upper end of that range. Within 1.5 eV of the Fermi level it is lowest (0.73) at +0.20 eV.", "The remaining notes are on the crystal's structure and ground state.", "The crystal lies 24 meV per atom above another structure of this formula, one built by analogy with a form of La₂Mg, in space group I4/mmm."]}, "run_times": {"this_property": ["Our DFT code, r²SCAN single point with density of states (6 atoms, 700 k-points, 3,888-point k-mesh for the density of states): 57 s on 16 vCPUs (Intel Xeon)."]}}